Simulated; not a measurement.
{"series": "Knocking an atom off a bare surface, along the normal (class: metallic oxide)", "what_changes": "the material, its face and the atom", "about": "These values are gathered from the members' own records, and the series may have further members that aren't given here. A pair of members is compared in the methods that have both. The methods disagree on it if two put it in opposite orders, each by more than any stated margin, and it's otherwise too close to tell if one is within that margin. Signs are counted likewise. A percentage is null where the mean size is within the margin. Agreement between methods doesn't show that they're right.", "quantities": [{"quantity": "the least kick that takes it off, in eV", "methods_and_checks": ["Molecular dynamics in r²SCAN in VASP, on few k-points, with each threshold found to within 3%. Where surfaces are compared, each has one site, chosen for its few bonds to the host, and beside a foreign atom if any is. It needn't be the easiest site. A group's atoms all get the same velocity, and the threshold for a recoil of just one of them could be quite different. A sample was searched again in other functionals. Three thresholds in r²SCAN were checked against electron-beam damage. A threshold's largest part is the energy to free an atom, which was checked by 24 elements' cohesive energies, without zero-point or spin–orbit terms. In r²SCAN those are a mean of 0.36 eV (6%) off, and the differences between elements 0.51 eV (25%), of which 94% have the right sign. The three thresholds meet the marks that were set beforehand, and those differences miss theirs, of 20%. Neither check has a surface of this sort, so it's unchecked."], "members": [{"member": "bare IrO₂(110): Ir from atom 78, with 5 bonds to O", "note": "The search was stopped unfinished, for want of computing time. A kick of 12.29 eV took the Ir off, as Ir. The threshold may be much lower. Its own record lists doubts."}, {"member": "bare IrO₂(110): O from atom 102, with 2 bonds to Ir", "note": "Its own record lists doubts.", "r²SCAN": 5.76}, {"member": "bare RuO₂(110): O from atom 102, with 2 bonds to Ru", "note": "Its own record lists doubts.", "r²SCAN": 5.86}, {"member": "bare RuO₂(110): Ru from atom 78, with 5 bonds to O", "note": "The search was stopped unfinished, for want of computing time. A kick of 11.71 eV took the Ru off, as Ru. The threshold may be much lower. Its own record lists doubts."}]}, {"quantity": "the frozen removal energy, in eV", "methods_and_checks": ["In VASP, on few k-points. The energy to take the kicked atoms far away with every atom frozen, theirs and the slab's, as single points on the r²SCAN structure. The slab and the free atoms are each neutral, and each the lowest that a few starting spins led to. The other methods start from r²SCAN's electronic states, and only rVV10 has long-range dispersion. Nothing relaxes, so it's more than a desorption energy. It can't be measured."], "members": [{"member": "bare IrO₂(110): Ir from atom 78, with 5 bonds to O", "note": "Its own record lists doubts.", "r²SCAN": 9.7, "r²SCAN+rVV10": 10.09, "PBEsol": 10.26, "RPBE": 7.65}, {"member": "bare IrO₂(110): O from atom 102, with 2 bonds to Ir", "note": "Its own record lists doubts.", "r²SCAN": 5.59, "r²SCAN+rVV10": 5.71, "PBEsol": 6.3, "RPBE": 5.28}, {"member": "bare RuO₂(110): O from atom 102, with 2 bonds to Ru", "note": "Its own record lists doubts.", "r²SCAN": 5.61, "r²SCAN+rVV10": 5.72, "PBEsol": 6.23, "RPBE": 5.15}, {"member": "bare RuO₂(110): Ru from atom 78, with 5 bonds to O", "note": "Its own record lists doubts.", "r²SCAN": 10.33, "r²SCAN+rVV10": 10.69, "PBEsol": 11.15, "RPBE": 8.6}], "agreement": {"margin": 0.1, "all methods": {"on_each_member's_sign": {"agree": 4, "disagree": 0}, "on_each_pair's_order": {"agree": 5, "disagree": 0, "too_close_to_tell": 1}}, "r²SCAN+rVV10 against r²SCAN": {"on_each_member's_sign": {"agree": 4, "disagree": 0}, "on_each_pair's_order": {"agree": 5, "disagree": 0, "too_close_to_tell": 1}, "mean_difference": 0.245, "mean_absolute_difference_as_percent_of_the_mean_size": 3.1, "mean_absolute_difference_in_changes_between_members_as_percent_of_their_mean_size": 5.9}, "PBEsol against r²SCAN": {"on_each_member's_sign": {"agree": 4, "disagree": 0}, "on_each_pair's_order": {"agree": 5, "disagree": 0, "too_close_to_tell": 1}, "mean_difference": 0.678, "mean_absolute_difference_as_percent_of_the_mean_size": 8.7, "mean_absolute_difference_in_changes_between_members_as_percent_of_their_mean_size": 4.8}, "RPBE against r²SCAN": {"on_each_member's_sign": {"agree": 4, "disagree": 0}, "on_each_pair's_order": {"agree": 5, "disagree": 0, "too_close_to_tell": 1}, "mean_difference": -1.14, "mean_absolute_difference_as_percent_of_the_mean_size": 14.6, "mean_absolute_difference_in_changes_between_members_as_percent_of_their_mean_size": 35.4}}}]}